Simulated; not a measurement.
{"formula": "Cs2ReCl6", "space_group": "Fm-3m", "property": "refractive index and optical absorption", "method": {"name": "r²SCAN+rVV10 by independent particles, moved to HSE06's gap, without excitons, local fields, phonons or spin–orbit coupling", "program": "dft", "known_error": "We have no test on magnets, and in our tests on 54 other crystals with direct gaps over 1.2 eV, it missed the refractive index measured below the gap by 3% on average."}, "notes": ["In a magnet one shift for all transitions is crude, and those within an ion's own shell, which colour many such crystals, are missing. Its magnetic order, with its orbitals, has less symmetry than the given structure, and so adds to any difference between polarisations. Domains, or warmth, would average that part out. If p, d or f levels of Re form a band edge, spin–orbit coupling mixes them, which can brighten a weak or forbidden transition, though not one that parity forbids.", "Spin–orbit coupling, which is left out, may change the gap and this spectrum.", "The onsets share the error of HSE06's gap. In our one test on a magnet of a 4d or 5d metal HSE06's gap was about 2 eV wider than the measured one, and in 44 magnetic insulators of 3d metals it missed by 0.7 eV on average.", "The remaining notes are on the crystal's structure and ground state.", "Without a U, the gap in r²SCAN+rVV10 of a compound with moments on an open d shell can be several times too narrow.", "The magnetic orders were compared without spin–orbit coupling, which is strong on Re, and can change which is lowest.", "r²SCAN+rVV10 can choose the wrong magnetic order, or give one to a crystal that really has none."], "caution": "Some of these results are doubtful; see the notes after them.", "values": {"refractive_index_at_long_wavelengths": 1.84, "electronic_permittivity": 3.38, "refractive_index_at_589_nm": 1.88, "abbe_number": 22, "onset_of_direct_absorption_at_1_per_μm_eV": 3.25, "onset_above_band_gap_eV": 0.29, "onset_of_direct_absorption_at_10_per_μm_eV": 3.32, "direct_absorption_at_589_nm_per_μm": 0, "efficiency_of_an_ideal_solar_cell_0.5_μm_thick_by_direct_absorption_percent": 1.2}, "structure": {"cell": {"a": 10.168}, "sites": [["Cs", "8c", 0.25, 0.25, 0.25], ["Re", "4a", 0, 0, 0], ["Cl", "24e", 0.233, 0, 0]], "relaxed_in": "r²SCAN+rVV10", "starting_structure": "a measured one from the Crystallography Open Database"}, "ground_state": {"method": "r²SCAN+rVV10", "program": "dft", "energy_above_hull_meV_per_atom": 0, "magnetic_order": "antiferromagnetic"}, "notes_on_the_results": {"notes": ["Every transition is moved up by 1.10 eV, which makes the least direct gap 3.09 eV, as in HSE06. The band gap in HSE06 is 2.96 eV, and without phonons nothing is absorbed between the two.", "The transition across r²SCAN+rVV10's least direct gap is forbidden or nearly so: its Kane energy 2|p|²/m is under 0.01 eV. The first transition at that point whose mean Kane energy is 1 eV or more lies 1.62 eV higher.", "The polarisations' onsets lie close together: their spread, from where one reaches 1 per μm to where all do, is 0.01 eV.", "Up to 10 eV, the mean ε₂, smoothed, has 5 peaks, of which the lowest in energy and the most prominent are 0.70 at 3.4 eV, 3.7 at 5.3 eV, 2.6 at 7.1 eV and 3.3 at 7.9 eV.", "Sunlight (AM1.5G) offers 2.1 mA/cm² above the band gap of 2.96 eV, of which a film 500 nm thick on a mirror, with no reflection at its front, absorbs 0.5 by direct transitions. With only the radiative loss of a perfect absorber with that gap, a film's efficiency would be 1.2%.", "The order of its spins splits polarisations that the given structure makes alike, so the spread of the onsets is unsure, and the birefringence may owe something to that order."]}, "run_times": {"this_property": ["HSE06 single point with band energies (18 atoms, 18 k-points, bands at 5 k-points, spin-polarised): 37 s on 16 vCPUs (AMD EPYC).", "r²SCAN+rVV10 single point with independent-particle optics, 2 runs (18 atoms, 108 k-points, spin-polarised): 29 s (1 k-point for the optics, 44 empty bands) and 6.5 min (103 empty bands) on 16 vCPUs (AMD EPYC).", "Together these used 2.0 vCPU-hours."]}}